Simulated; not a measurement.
{"formula": "BiGaTeO6", "space_group": "P-31c", "property": "electric field gradients and quadrupole couplings", "method": {"name": "r²SCAN", "program": "dft", "known_error": "In our tests on 74 crystals, 83 quadrupole couplings of various elements lay typically 10% from the measured ones, and within 25% four times in five, though small ones can be far off."}, "notes": ["The gradients are for atoms at rest. Vzz is the tensor's principal value of largest size. A coupling is the size of eQVzz/h, for the isotope's tabulated quadrupole moment Q (Stone, IAEA, INDC(NDS)-0833, 2021, and for Bi arXiv:2503.19488). The gradients are calculated with harder PAW data than usual, which can change the gradients at elements other than Bi by about a tenth.", "Spin–orbit coupling is left out, which can move the gradients at and beside Bi and Te. In our tests it moved some heavy elements' by next to nothing, and Bi's in Bi₂Se₃ by over half.", "The remaining notes are on the crystal's structure and ground state.", "With spin–orbit coupling a gap in r²SCAN is usually too narrow, so it needn't be nearer the real one than the gap without."], "caution": "Some of these results are doubtful; see the notes after them.", "structure": {"cell": {"a": 5.164, "c": 10.015}, "sites": [["Bi", "2b", 0, 0, 0], ["Ga", "2c", "1/3", "2/3", 0.25], ["Te", "2d", "2/3", "1/3", 0.25], ["O", "12i", 0.0075, 0.3743, 0.6427]], "relaxed_in": "r²SCAN", "starting_structure": "a calculated one from the Alexandria database"}, "values": {"sites": {"Bi": {"Vzz_1e21_V_per_m2": -9.65, "asymmetry": 0.0, "Vzz_axis": "along c", "isotope": "209Bi", "quadrupole_coupling_size_MHz": 98.4, "highest_NQR_line_MHz": 16.4}, "Ga": {"Vzz_1e21_V_per_m2": 2.14, "asymmetry": 0.0, "isotope": "69Ga", "quadrupole_coupling_size_MHz": 8.84, "highest_NQR_line_MHz": 4.42}, "Te": {"Vzz_1e21_V_per_m2": 2.97, "asymmetry": 0.0}, "O": {"Vzz_1e21_V_per_m2": 9.91, "asymmetry": 0.95, "isotope": "17O", "quadrupole_coupling_size_MHz": 6.13, "highest_NQR_line_MHz": 1.64}}}, "ground_state": {"method": "r²SCAN", "program": "dft", "energy_above_hull_meV_per_atom": 0, "magnetic_order": "none"}, "notes_on_the_results": {"notes": ["By Löwdin's projections, Bi's p orbital along the axis of Vzz holds 0.49 electrons, and the two across it 0.46 each on average. These counts move charge from anions to cations, so they compare only between sites with like neighbours, and to about 0.03 electron. In our tests an imbalance of under 0.2 electron followed the gradient poorly.", "Where the asymmetry is near 1, Vzz's sign and axis say little.", "The remaining notes are on the crystal's structure and ground state.", "Without spin–orbit coupling, a wide gap in r²SCAN of an oxide of Bi is typically within about 10% of the measured edge of absorption."]}, "run_times": {"this_property": ["r²SCAN single point with electric field gradients (18 atoms, 196 k-points, 800 eV cutoff): 31 s on 4 vCPUs (AMD EPYC).", "r²SCAN single point (18 atoms, 196 k-points): 17 s on 4 vCPUs (AMD EPYC).", "Together these used 3.2 vCPU-minutes."]}}